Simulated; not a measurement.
{"formula": "CaPtSbO6", "space_group": "P-31c", "property": "Bader charges", "method": {"name": "r²SCAN, with Bader's analysis of the density", "program": "our DFT code", "known_error": "In our tests on over 100 crystals, our DFT code's and VASP's mean charges of an element differed by 0.01 e in the median, and by about 0.3 e at most, in perchlorates, where our DFT code's match a calculation with all the electrons."}, "notes": ["A Bader charge is not an oxidation state: in a salt it's usually smaller, and in an alloy it also counts how the atoms share the space.", "Our own script averages the atoms' charges, and gives any maximum of the density on a bond between two like atoms of a non-metal or metalloid to those atoms.", "Electrons between the atoms, as in an electride, count as an atom's unless the density has a maximum there.", "The values leave out spin–orbit coupling.", "The remaining notes are on the crystal's structure and ground state.", "Without a U, r²SCAN can turn an insulating oxide or halide with moments into a metal.", "r²SCAN can give a metal moments that are too large, or that the real one lacks, and can choose the wrong order."], "caution": "The crystal's structure or ground state is in some doubt; see the notes after the results.", "values": {"mean_charges_e": {"Ca": 1.67, "Pt": 1.81, "Sb": 3.0, "O": -1.08}, "mean_basin_volumes_Å3": {"Ca": 12.2, "Pt": 12.0, "Sb": 9.3, "O": 14.1}}, "structure": {"cell": {"a": 5.244, "c": 9.932}, "sites": [["Ca", "2b", 0, 0, 0], ["Pt", "2c", "1/3", "2/3", 0.25], ["Sb", "2d", "2/3", "1/3", 0.25], ["O", "12i", 0.0025, 0.3634, 0.1423]], "relaxed_in": "r²SCAN", "starting_structure": "a calculated one from the Alexandria database"}, "ground_state": {"method": "r²SCAN", "program": "our DFT code", "energy_above_hull_meV_per_atom": 59, "magnetic_order": "ferromagnetic"}, "notes_on_the_results": {"notes": ["The remaining notes are on the crystal's structure and ground state.", "The Pt ions lie on a symmetry axis and, by a rough count from the net moment, may have their d level partly filled. Uniform strains that split it led to no clearly lower state, but no run started from a Jahn–Teller distortion that alternates from ion to ion. So r²SCAN could have missed a gap that needs such a distortion, or an order of the orbitals or charges.", "Spin–orbit coupling takes the ground state's density of states at the Fermi level from 0.49 to 0.60 per eV per atom."]}, "run_times": {"this_property": ["Our DFT code, r²SCAN single point with Bader charges (18 atoms, 600 k-points, spin-polarised): 38 s on 16 vCPUs (AMD EPYC)."]}}